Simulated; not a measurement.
{"formula": "SnICl", "space_group": "Pnma", "property": "Mössbauer parameters", "of": {"nucleus": "119Sn"}, "method": {"name": "r²SCAN+rVV10", "program": "dft", "known_error": "In our tests its isomer shifts missed 27 measured ones by 0.12 mm/s on average, and its splittings were typically a quarter off, and too large for tin(II)."}, "notes": ["The parameters are for atoms at rest. Velocities are for the γ ray of 23.87 keV. The splitting has the sign of eQVzz, for the excited level's tabulated quadrupole moment Q of −132 mb (Stone, IAEA, INDC(NDS)-0833, 2021).", "The isomer shift is against CaSnO₃ or SnO₂, from the density at the nucleus by a straight line that is fitted to the measured shifts of 27 sites. How well it ranks similar crystals hasn't been tested.", "Spin–orbit coupling is left out, which can move the gradients at and beside Sn and I. In our tests it moved some heavy elements' by next to nothing, and Bi's in Bi₂Se₃ by over half.", "The remaining notes are on the crystal's structure and ground state.", "The gap of a halide in r²SCAN+rVV10 is typically 25 to 35% too narrow, by our tests.", "With spin–orbit coupling a gap in r²SCAN+rVV10 is usually too narrow, so it needn't be nearer the real one than the gap without."], "structure": {"cell": {"a": 8.525, "b": 4.384, "c": 10.139}, "sites": [["Sn", "4c", 0.1422, 0.25, 0.1489], ["I", "4c", 0.4901, 0.25, 0.83], ["Cl", "4c", 0.357, 0.25, 0.4466]], "relaxed_in": "r²SCAN+rVV10", "starting_structure": "a calculated one from the Materials Project"}, "values": {"sites": {"Sn": {"isomer_shift_mm_per_s": 3.9, "quadrupole_splitting_mm_per_s": 0.64, "Vzz_1e21_V_per_m2": -7.29, "asymmetry": 0.64, "Vzz_axis": "at 32° to its shortest bond (to Cl)"}}}, "ground_state": {"method": "r²SCAN+rVV10", "program": "dft", "energy_above_hull_meV_per_atom": 0, "magnetic_order": "none"}, "notes_on_the_results": {"notes": ["By Löwdin's projections, Sn's valence shell holds 1.93 s and 1.53 p electrons, of which the p orbital along the axis of Vzz holds 0.56 electrons, and the two across it 0.49 each on average. These counts move charge from anions to cations, so they compare only between sites with like neighbours, and to about 0.03 electron. In our tests an imbalance of under 0.2 electron followed the gradient poorly. In a few test crystals an s electron was worth about +3.6 mm/s of shift, and a p electron −0.4."]}, "run_times": {"this_property": ["r²SCAN+rVV10 single point with electric field gradients (12 atoms, 108 k-points): 20 s on 4 vCPUs (AMD EPYC).", "r²SCAN+rVV10 single point (12 atoms, 108 k-points): 31 s on 4 vCPUs (AMD EPYC).", "Together these used 3.4 vCPU-minutes."]}}